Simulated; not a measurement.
{"formula": "La3Ga4Si6", "space_group": "P-3m1", "property": "optical response and colour of a metal", "method": {"name": "r²SCAN", "program": "dft", "known_error": "In our tests on 21 metals, its reflectance near 633 nm missed the measured one by 4 percentage points in the median, but by 19 to 28 in copper, TiN and AuAl₂, and in an earlier test by 38 in VN."}, "notes": ["The spectrum is that of independent particles, without local fields or spin–orbit coupling. The free electrons' damping isn't calculated, but taken as 0.1 eV. The transitions between bands are smeared by 0.1 eV, and their lifetimes, which would smooth peaks and dips, are left out.", "A reflectance is a flat surface's at normal incidence, and the colour is that of its mirror reflection in daylight. They and ε are means over polarisations. The film is free-standing and has that mean ε, and the sunlight is AM1.5G. The sphere is far smaller than the wavelength, and a value for a range is a mean over photon energy. The dip is the lowest clear local minimum from 390 to 750 nm, and its place is only rough.", "r²SCAN misplaces the f levels of La, so the transitions from or to them are unreliable.", "The lowest plasmon is taken as the first energy at which ε₁ rises through zero with an ε₂ under 2, or under 5 if that zero is sharp. The strongest peak of energy loss can lie far higher. Over 8 eV ε₁ often grazes zero, so the plasmon can be many eV wide, and another zero could have counted. Its energy hasn't been tested against measurement."], "values": {"unscreened_plasma_energy_of_free_electrons_eV": 3.68, "least_unscreened_plasma_energy_over_polarisations_eV": 1.47, "polarisation_of_plasmon_and_onset": "across c", "lowest_plasmon_eV": 14.28, "interband_onset_eV": null, "reflectance_percent": {"450 nm": 50, "550 nm": 47, "633 nm": 49, "650 nm": 50}, "permittivity_at_633_nm": {"ε1": 3.2, "ε2": 18}, "dip_in_reflectance": {"wavelength_nm": 530, "reflectance_percent": 47}, "interband_ε2": {"0.5 eV": 58, "0.75 eV": 35, "1 eV": 26, "1.25 eV": 23, "1.5 eV": 26, "2 eV": 18, "3 eV": 18, "5 eV": 8.4}, "colour_CIELAB": {"L*": 75, "a*": 2, "b*": -2, "C*": 3}, "sunlight_absorbed_by_an_opaque_piece_percent": 45, "daylight_through_a_10_nm_film_percent": 25, "width_of_hyperbolic_range_eV": 0.0, "absorption_of_a_small_sphere_in_water_um2_per_um3": {"400 to 700 nm": 12, "700 to 1350 nm": 5.6}, "mean_interband_ε2_from_800_to_2500_nm": 31}, "structure": {"cell": {"a": 4.235, "c": 18.189}, "sites": [["La", "1a", 0, 0, 0], ["La", "2c", 0, 0, 0.3839], ["Ga", "2d", "1/3", "2/3", 0.1347], ["Ga", "2d", "1/3", "2/3", 0.7537], ["Si", "2d", "1/3", "2/3", 0.2733], ["Si", "2d", "1/3", "2/3", 0.5041], ["Si", "2d", "1/3", "2/3", 0.8934]], "relaxed_in": "r²SCAN", "starting_structure": "a guess, made by putting other elements into another crystal's structure, and relaxing or resizing it with learned potentials"}, "ground_state": {"method": "r²SCAN", "program": "dft", "energy_above_hull_meV_per_atom": 103, "magnetic_order": "none"}, "notes_on_the_results": {"notes": ["The free electrons' plasma energy is 3.68 eV (4.4 across c and 1.5 along c). The plasmon is given for light polarised across c, where the crystal conducts best. That polarisation's ε₁ first rises through zero at 1.34 eV, but with an ε₂ of 22 that is too damped to count as a plasmon. The lowest zero that is sharp, or has little loss, is the plasmon at 14.28 eV.", "For light polarised across c, the ε₂ of the transitions between bands is already over 1 at 0.3 eV, the lowest energy that is looked at, so no onset is given. A clear window, in which it stays under 1 just above the plasmon, is looked for only where the plasmon lies under 5 eV.", "At 633 nm, depending on the polarisation, it reflects 50% across c and 48% along c, a contrast of 2 points.", "The absorption of a small sphere of it in water has no strong, clear peak between 0.5 and 5 eV, but rises to 56 μm² per μm³ by 5 eV. The sphere's plasmon needs ε₁ near −3.5 and a small ε₂.", "From 2.99 eV to 4.25 eV, ε₁ is negative for one polarisation and positive for another, and that is the widest of several such stretches. But to count as hyperbolic it has to be larger in size than ε₂ in both, and no such range is 0.05 eV wide. Within that stretch it comes nearest at 3.32 eV, where ε is −4.6 + 18i across c and 4.5 + 18i along c."]}, "run_times": {"this_property": ["r²SCAN single point with independent-particle optics (13 atoms, 300 k-points, 173 bands, k·p interpolation between the k-points): 1.9 min on 4 vCPUs (AMD EPYC)."]}}